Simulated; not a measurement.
{"material": "amorphous La₅₆Hf₄₄ oxide", "family": "amorphous high-κ oxides", "design": {"base": "Hf", "second": "La", "second_percent": 56, "third": null, "third_percent": 0, "fourth": null, "fourth_percent": 0, "nitrogen": 0}, "nominal_atomic_percent": {"Hf": 16.18, "La": 20.59, "O": 63.24}, "method": "One cell of this glass, which learned potentials quenched from the melt and DFT then relaxed. One cell's values scatter about the glass's. Springs kept the hot anions from pairing. So fast a quench leaves more disorder than a real glass has, and the composition may really crystallise or unmix. VASP then calculated the cells in r²SCAN+rVV10 at one k-point, without spin. A cell counts as relaxed if no force is over 0.15 eV/Å. A learned potential proposes how the ions follow a strain or a field, and directions in which it slides are pinned. That can leave one cell's modulus a fifth too high. The moduli are Voigt's averages, an upper bound. Neighbours are counted within 1.32 times the cation's usual distance to its three nearest anions, and their means are over the cations. The mean bond length averages each kind of bond's median. The formation energy is from the elements' crystals and molecules, whose runs had their own cutoff and k-meshes, with no correction. The electrons' responses are plain r²SCAN's. The spectrum is of independent electrons on a finer mesh, with the empty bands raised by HSE06's shift. Tauc's line is fitted where α is 30,000 to 200,000 per cm, and no gap is given where it ends well below the cells' lowest transitions. The index is at 633 nm, from ε∞ in a finite field, with that spectrum's dispersion.", "check_against_measurements": {"summary": "Against measurements on dense films and bulk glasses of oxides and oxynitrides, this method's mean error, and its root-mean-square error in a change, were: density 1% low and 5% (45 cases); Young's modulus 18% low and 21% (29 cases); index 1% high and 3% (34 cases); dielectric constant κ 3% low and 37% (76 cases); Tauc gap 13% low and 23% (31 cases, and 1 with no value). Over amorphous materials of all sorts, they were 1% high and 2% for 50 bond lengths, and 1% high and 13% for 53 coordination numbers. No formation energy or thermal conductivity was compared.", "properties": {"density": {"bar": "met", "least_change_taken_as_resolved": "12%"}, "Young's modulus": {"bar": "missed, with an error in a change of 21% (23% among films), against a bar of 11% and 64% for predicting no change", "least_change_taken_as_resolved": "26%"}, "refractive index": {"bar": "missed, with an error in a change of 4.1% among films, against a bar of 3.5% and 19% for predicting no change", "least_change_taken_as_resolved": "7%"}, "dielectric constant κ": {"bar": "missed, with an error in a change of 37% (45% among films), against a bar of 15% and 90% for predicting no change", "least_change_taken_as_resolved": "57%"}, "Tauc gap": {"bar": "missed, with an error in a change of 23%, against a bar of 9% and 39% for predicting no change", "least_change_taken_as_resolved": "26%"}, "mean bond length": {"bar": "missed, with an error in a change of 2.7% among films, against a bar of 2% and 22% for predicting no change", "least_change_taken_as_resolved": "4%"}, "mean coordination number": {"bar": "missed, with an error in a change of 13% (15% among films), against a bar of 10% and 69% for predicting no change", "least_change_taken_as_resolved": "17%"}}}, "known_limit": "In the comparison with measurements, five of nine films with much La or Zr had a calculated κ of 1.6 to 1.8 times the measured one, though two of LaLuO₃ had a third too little. So a rise in κ that comes from adding either may not be real.", "atoms_in_the_cell": {"Hf": 16, "La": 22, "O": 65}, "density_g_per_cm3": 7.231, "youngs_modulus_gpa": 89.735, "mean_coordination": 6.289, "mean_bond_length_angstrom": 2.331, "formation_energy_ev_per_atom": -3.749, "static_dielectric_constant": 20.28, "refractive_index": 2.035, "tauc_gap_ev": 5.412, "bulk_modulus_gpa": 85.64, "shear_modulus_gpa": 33.853, "electronic_dielectric_constant": 4.022, "hse06_gap_between_levels_at_gamma_ev": 4.897, "failures": [], "structure_from_the_learned_potential": {"cubic_cell_side_angstrom": 11.697, "positions_angstrom": {"Hf": [[5.748, 0.44, 9.25], [10.035, 10.817, 5.196], [1.846, 7.819, 10.803], [9.224, 5.006, 2.773], [6.123, 5.116, 2.096], [3.038, 2.31, 8.291], [0.324, 2.444, 10.485], [3.88, 10.777, 6.245], [2.953, 6.805, 2.075], [7.283, 6.28, 8.663], [2.143, 5.405, 7.634], [6.828, 3.303, 7.752], [4.46, 11.365, 3.187], [2.356, 8.012, 5.654], [11.243, 11.089, 11.176], [10.592, 5.814, 8.951]], "La": [[9.5, 0.543, 8.256], [7.053, 9.898, 6.514], [5.591, 8.148, 0.174], [5.782, 6.597, 5.319], [4.682, 4.848, 10.672], [10.038, 7.397, 5.822], [7.345, 11.393, 0.501], [3.066, 2.549, 1.697], [0.177, 9.553, 7.965], [9.687, 8.05, 11.493], [1.195, 0.989, 5.387], [8.423, 3.322, 10.975], [4.348, 8.259, 8.387], [7.37, 1.212, 4.122], [0.506, 9.414, 3.007], [10.479, 1.768, 2.713], [9.548, 3.504, 5.957], [0.988, 4.536, 4.419], [0.3, 5.297, 0.658], [4.471, 2.902, 5.137], [7.955, 8.752, 3.069], [3.063, 11.138, 11.131]], "O": [[4.952, 10.622, 7.984], [10.293, 5.412, 4.531], [11.456, 11.537, 3.832], [10.654, 10.113, 1.036], [10.946, 3.917, 2.118], [7.355, 11.692, 8.106], [9.063, 5.603, 7.531], [5.932, 10.372, 2.284], [7.047, 1.44, 10.519], [7.559, 6.112, 3.249], [3.627, 6.614, 6.701], [2.415, 7.924, 3.671], [6.293, 6.052, 0.369], [6.856, 4.37, 9.585], [3.116, 0.931, 6.755], [10.728, 4.104, 10.491], [3.572, 8.884, 10.672], [7.743, 9.025, 0.539], [4.786, 3.9, 1.1], [6.681, 7.889, 7.652], [5.534, 10.839, 10.793], [9.465, 9.702, 6.768], [10.963, 7.494, 7.968], [8.899, 3.155, 3.769], [1.256, 6.307, 5.922], [5.037, 1.565, 3.147], [2.625, 3.659, 6.534], [2.064, 5.105, 2.41], [5.431, 11.519, 5.149], [2.834, 10.928, 4.43], [2.242, 7.019, 8.989], [10.29, 1.282, 10.705], [3.793, 1.185, 9.83], [1.385, 7.895, 1.186], [9.983, 6.489, 1.519], [1.125, 1.898, 8.788], [2.424, 2.576, 3.877], [8.712, 2.758, 8.214], [1.56, 3.418, 11.685], [7.859, 4.109, 1.455], [4.519, 8.849, 5.686], [8.498, 0.914, 2.017], [8.824, 6.493, 9.997], [1.021, 9.776, 10.502], [5.208, 2.212, 8.016], [11.445, 2.697, 4.87], [11.402, 11.502, 6.774], [0.48, 8.874, 5.491], [6.954, 2.844, 5.816], [11.642, 6.862, 10.571], [2.467, 9.486, 7.169], [7.634, 7.988, 5.151], [1.007, 0.759, 11.557], [5.596, 6.867, 9.767], [10.106, 9.015, 3.887], [8.119, 10.68, 4.431], [6.31, 5.16, 7.162], [3.116, 4.194, 9.026], [9.266, 0.967, 5.677], [10.156, 10.352, 9.697], [3.273, 0.068, 1.626], [4.915, 7.03, 2.346], [3.123, 6.436, 0.036], [0.259, 4.763, 7.967], [5.124, 4.704, 3.949]]}}, "structure_relaxed_by_dft": {"cubic_cell_side_angstrom": 11.687, "positions_angstrom": {"Hf": [[5.739, 0.441, 9.23], [10.035, 10.793, 5.191], [1.855, 7.828, 10.796], [9.218, 5.006, 2.758], [6.111, 5.104, 2.094], [3.035, 2.316, 8.278], [0.339, 2.457, 10.477], [3.866, 10.769, 6.249], [2.949, 6.801, 2.079], [7.268, 6.27, 8.663], [2.137, 5.407, 7.632], [6.824, 3.294, 7.754], [4.456, 11.327, 3.194], [2.339, 8.019, 5.658], [11.245, 11.108, 11.178], [10.577, 5.81, 8.947]], "La": [[9.474, 0.535, 8.252], [7.044, 9.88, 6.492], [5.581, 8.152, 0.184], [5.77, 6.59, 5.312], [4.657, 4.85, 10.67], [10.031, 7.381, 5.824], [7.344, 11.38, 0.493], [3.051, 2.536, 1.7], [0.167, 9.549, 7.974], [9.707, 8.061, 11.474], [1.187, 0.992, 5.397], [8.432, 3.304, 10.981], [4.348, 8.246, 8.373], [7.37, 1.204, 4.119], [0.521, 9.411, 3.015], [10.465, 1.764, 2.717], [9.536, 3.511, 5.95], [1.003, 4.538, 4.435], [0.309, 5.297, 0.652], [4.47, 2.877, 5.145], [7.965, 8.718, 3.049], [3.072, 11.142, 11.123]], "O": [[4.933, 10.615, 7.988], [10.285, 5.418, 4.511], [11.454, 11.528, 3.831], [10.664, 10.123, 1.042], [10.912, 3.902, 2.074], [7.331, 0.004, 8.062], [9.057, 5.594, 7.52], [5.92, 10.331, 2.279], [7.075, 1.414, 10.479], [7.547, 6.101, 3.247], [3.613, 6.605, 6.686], [2.407, 7.902, 3.678], [6.274, 6.047, 0.375], [6.85, 4.354, 9.583], [3.131, 0.942, 6.733], [10.727, 4.11, 10.481], [3.579, 8.887, 10.66], [7.748, 9.014, 0.517], [4.799, 3.862, 1.085], [6.677, 7.88, 7.649], [5.528, 10.842, 10.783], [9.458, 9.699, 6.772], [10.964, 7.487, 7.969], [8.882, 3.155, 3.759], [1.229, 6.323, 5.933], [5.029, 1.542, 3.139], [2.613, 3.66, 6.519], [2.058, 5.098, 2.414], [5.419, 11.497, 5.141], [2.819, 10.883, 4.433], [2.243, 7.007, 8.989], [10.289, 1.298, 10.709], [3.797, 1.195, 9.819], [1.395, 7.91, 1.187], [9.981, 6.512, 1.533], [1.127, 1.888, 8.776], [2.395, 2.553, 3.871], [8.716, 2.759, 8.201], [1.601, 3.446, 11.64], [7.853, 4.111, 1.445], [4.514, 8.835, 5.694], [8.481, 0.932, 1.992], [8.82, 6.499, 9.985], [1.026, 9.79, 10.487], [5.196, 2.208, 7.995], [11.437, 2.703, 4.888], [11.378, 11.503, 6.786], [0.474, 8.902, 5.492], [6.943, 2.846, 5.811], [11.642, 6.866, 10.557], [2.462, 9.49, 7.178], [7.652, 7.959, 5.149], [1.014, 0.794, 11.582], [5.589, 6.85, 9.759], [10.107, 9.002, 3.886], [8.126, 10.659, 4.413], [6.309, 5.153, 7.156], [3.124, 4.194, 9.005], [9.264, 0.963, 5.651], [10.135, 10.344, 9.725], [3.25, 0.032, 1.641], [4.909, 7.024, 2.354], [3.107, 6.43, 0.039], [0.253, 4.752, 7.958], [5.097, 4.702, 3.946]]}}, "run_times": ["melt and quench on the learned potential PET-MAD-S 1.6 (with VASP's single points, to correct its pressure), 5 runs (98 to 103 atoms): 4,587 to 21,232 s each on 4 vCPUs (AMD EPYC, Intel Xeon).", "r²SCAN+rVV10 relaxation in VASP, 6 runs (98 to 103 atoms): 554 to 2,080 s each on 16 vCPUs (AMD EPYC, Intel Xeon).", "r²SCAN response to a field in VASP, 4 runs (98 to 103 atoms): 2,060 to 3,703 s each on 16 vCPUs (AMD EPYC, Intel Xeon).", "r²SCAN response to a field in VASP (again, by damped steps, as the Born charges had missed their sum rule), 2 runs (98 atoms): 1,827 to 5,040 s each on 16 vCPUs (AMD EPYC, Intel Xeon).", "r²SCAN+rVV10 force constants in VASP, 4 runs (98 to 103 atoms): 771 to 2,545 s each on 16 vCPUs (AMD EPYC, Intel Xeon).", "r²SCAN+rVV10 elastic constants in VASP, 6 runs (98 to 103 atoms): 1,272 to 6,856 s each on 16 vCPUs (AMD EPYC, Intel Xeon).", "HSE06 levels in VASP, 4 runs (98 to 103 atoms): 362 to 564 s each on 16 vCPUs (AMD EPYC, Intel Xeon).", "r²SCAN optical spectrum in VASP, 4 runs (98 to 103 atoms): 865 to 2,840 s each on 16 vCPUs (AMD EPYC, Intel Xeon).", "melt and quench on the learned potential PET-MAD-S 1.6 (98 atoms): 5,265 s on 4 vCPUs (AMD EPYC)."]}